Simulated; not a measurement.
{"formula": "NiGa3", "space_group": "Cmcm", "property": "orbital make-up of the electronic states", "method": {"name": "r²SCAN, with Löwdin's projections of the states", "program": "our DFT code", "known_error": "In our tests on 61 crystals, our DFT code and VASP agreed within 0.05 eV on a centre and 1 point on a share nine times in ten, but another choice of orbitals often changes a share by 10 to 60% of itself, and typically moves a centre by 0.1 eV, or by 0.3 for an early metal's d and 0.7 for a metal's p."}, "notes": ["Our DFT code projects the states on free atoms' orbitals, made orthogonal by Löwdin's method, and our own script averages over energy, so counts and shares are approximate.", "A shell's centre is the mean energy of the middle 80% of its filled states, over all its element's atoms, and its marks are the means around their 10% and 90% points. Its count includes its share of the bonds, so a formally empty shell has one too.", "Energies are from the Fermi level, and states are counted down to −12 eV, or −17 for Ga 4s and Ga 4p. A shell may have gaps between its marks, so its centre is a mean and needn't be a level. Weight in a distant band can pull a mark far out, and the centre too.", "Densities of states are of both spins, and are converged to about 5%, except beside narrow peaks and in dips. Those at the Fermi level are averaged over about 0.1 eV, so beside a steep edge they take in its tail.", "The rest of the states lies in shells that aren't named, such as most elements' outer s, or in no orbital, as between the atoms. Most metals' empty p shells aren't projected on, so their neighbours' counts and shares take in part of that weight."], "caution": "The crystal's structure or ground state is in some doubt; see the notes after the results.", "structure": {"cell": {"a": 3.622, "b": 8.513, "c": 7.647}, "sites": [["Ni", "4c", 0, 0.2173, 0.25], ["Ga", "4c", 0, 0.9322, 0.25], ["Ga", "8f", 0, 0.3564, 0.5448]], "relaxed_in": "r²SCAN", "starting_structure": "a calculated one from the Alexandria database"}, "values": {"filled_shells": {"Ni 3d": {"electrons_per_atom": 8.9, "centre_eV": -2.45, "lower_mark_eV": -3.8, "upper_mark_eV": -1.4}, "Ga 4s": {"electrons_per_atom": 1.1, "centre_eV": -6.34, "lower_mark_eV": -10.6, "upper_mark_eV": -1.9}, "Ga 4p": {"electrons_per_atom": 2.1, "centre_eV": -4.38, "lower_mark_eV": -9.5, "upper_mark_eV": -0.9}}, "states_at_the_fermi_level_per_eV_per_atom": 0.25, "mean_states_per_eV_per_atom_in_ranges_from_the_fermi_level": {"−1.5 to 0 eV": 0.38, "−0.3 to 0 eV": 0.31, "0 to 0.3 eV": 0.22, "0 to 1.5 eV": 0.33}, "shares_at_the_fermi_level_percent": {"Ga 4p": 53, "Ni 3d": 25, "Ga 4s": 16, "the rest": 6}, "states_at_the_fermi_level_per_eV_per_atom_of_its_element": {"Ni 3d": 0.25, "Ga 4s": 0.054, "Ga 4p": 0.18}}, "ground_state": {"method": "r²SCAN", "program": "our DFT code", "energy_above_hull_meV_per_atom": 84, "magnetic_order": "none"}, "notes_on_the_results": {"notes": ["Within 1.5 eV of the Fermi level the density of states, per eV and atom and averaged over about 0.1 eV, is highest (0.62) at the lower end of that range. Within 1.5 eV of the Fermi level it is lowest (0.21) at +0.25 eV.", "The remaining notes are on the crystal's structure and ground state.", "Another structure of this formula, one built by analogy with a form of NiAl₃, in space group Pnma, lies 14 meV per atom below the crystal."]}, "run_times": {"this_property": ["Our DFT code, r²SCAN single point with density of states (8 atoms, 605 k-points, 3,600-point k-mesh for the density of states): 27 s on 16 vCPUs (AMD EPYC)."]}}